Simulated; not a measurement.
{"formula": "Y2ZrIn3", "space_group": "P4/mmm", "property": "a calculation that gave no result", "of": {"calculation": "magnetocrystalline anisotropy", "settings": {"functional": "r2SCAN", "self-consistent": false}}, "method": {"name": "magnetocrystalline anisotropy, for the crystal as relaxed in r²SCAN", "program": "dft"}, "notes": ["The remaining notes are on the crystal's structure and ground state.", "r²SCAN can give a metal moments that are too large, or that the real one lacks, and can choose the wrong order."], "caution": "The crystal's structure or ground state is in some doubt; see the notes after the results.", "structure": {"cell": {"a": 3.324, "c": 13.37}, "sites": [["Y", "2g", 0, 0, 0.3278], ["Zr", "1a", 0, 0, 0], ["In", "1d", 0.5, 0.5, 0.5], ["In", "2h", 0.5, 0.5, 0.1566]], "relaxed_in": "r²SCAN", "starting_structure": "a calculated one from the Alexandria database"}, "ground_state": {"method": "r²SCAN", "program": "dft", "energy_above_hull_meV_per_atom": 36, "magnetic_order": "antiferromagnetic", "kind_of_order_is_decided_in_this_method": false}, "notes_on_the_results": {"notes": ["The anisotropy is not settled, since the spins' response to spin–orbit coupling could not be solved.", "The remaining notes are on the crystal's structure and ground state.", "The magnetic order is undecided, since the lowest states are too close to rank with confidence."]}, "run_times": {"this_calculation": ["r²SCAN single point with force-theorem magnetic anisotropy, stopped by an error (6 atoms, 363 k-points, spin-polarised): 37 s on 16 vCPUs (AMD EPYC)."]}}